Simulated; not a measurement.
{"formula": "HgGa2S4", "space_group": "I-4", "property": "relaxed structure and ground state", "method": {"name": "revPBE", "program": "dft", "in_general": "The crystal is relaxed with density functional theory in a plane-wave PAW code, using revPBE, a GGA functional, with spin. DFT starts from a learned potential's guess (PET-MAD or PET-OMat) where that lies near the starting structure, and from the starting structure too where the guess goes far. A few collinear magnetic orders are tried wherever a moment survives, and the relaxation keeps the starting symmetry unless such an order lowers it. All this is at 0 K, for perfectly ordered crystals, without zero-point energy, spin–orbit coupling, a Hubbard U or long-range dispersion forces."}, "structure": {"cell": {"a": 5.726, "c": 10.517}, "sites": [["Hg", "2a", 0, 0, 0], ["Ga", "2b", 0, 0, 0.5], ["Ga", "2c", 0, 0.5, 0.25], ["S", "8g", 0.2346, 0.2226, 0.6345]], "relaxed_in": "revPBE", "starting_structure": "a measured one from the Crystallography Open Database", "before_relaxation": {"space_group": "I-4", "cell": {"a": 5.511, "c": 10.239}, "sites": [["Hg", "2a", 0, 0, 0], ["Ga", "2b", 0, 0, 0.5], ["Ga", "2c", 0, 0.5, 0.25], ["S", "8g", 0.2282, 0.2325, 0.6374]]}}, "values": {"volume_Å3_per_atom": 24.63, "density_g_per_cm3": 4.51, "formation_energy_eV_per_atom": -0.484, "band_gap_eV": 1.54, "least_direct_gap_eV": 1.54, "magnetic_order": "none"}, "measured": ["Measured at an unlisted temperature: a = 5.511 Å and c = 10.239 Å (Schwer and Krämer, Zeitschrift für Kristallographie 190, 103, 1990; COD 8104319). The relaxed volume is 10.9% larger. In the measured cell, the relaxed fractional coordinates put every atom within 0.08 Å of its measured place."], "notes_on_the_results": {"notes": ["Relaxed HgGa₂S₄: space group I-4, 7 atoms in the primitive cell, 24.63 Å³ per atom, 4.51 g/cm³", "Neighbours: Hg has 4 S at 2.61 Å [HgS₄ tetrahedron, angles 107 to 114°]. Ga1 has 4 S at 2.33 Å [GaS₄ tetrahedron, angles 105 to 112°]. Ga2 has 4 S at 2.33 Å [GaS₄ tetrahedron, angles 106 to 117°]. S has 2 Ga at 2.33 Å (113° apart) and 1 Hg at 2.61 Å. The shortest Hg–Ga distance is 3.89 Å and Ga–Ga 3.89 Å.", "Formation energy: −0.484 eV per atom, from fcc Hg (space group Fm-3m; revPBE puts this form 1 meV per atom lower than α-Hg), α-Ga (space group Cmce) and orthorhombic S₈ (space group Fddd).", "Magnetism: no moments survive from a start with parallel spins.", "Band gap (revPBE): 1.54 eV, direct, at Γ."]}, "run_times": {"this_calculation": ["revPBE single point, 2 runs (7 atoms): 5 s (4×4×4 k-mesh, spin-polarised) and 9 s (245 k-points) on 4 vCPUs (AMD EPYC).", "revPBE relaxation (7 atoms, 4×4×4 k-mesh, 6 steps): 13 s on 4 vCPUs (AMD EPYC).", "revPBE single point with band energies, 2 runs (7 atoms, 4×4×4 k-mesh): 5 s (bands at 18 k-points) and 8 s (bands at 62 k-points) on 4 vCPUs (AMD EPYC).", "Together these used 2.7 vCPU-minutes."]}}